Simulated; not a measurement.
{"formula": "Rb3Tb3NpS8", "space_group": "R-3m", "property": "relaxed structure and formation energy", "method": {"name": "r²SCAN+rVV10", "program": "our DFT code", "known_error": "On compounds of Pa to Cm in our tests, with or without rVV10, it missed over 50 measured formation enthalpies by 0.07 to 0.08 eV per atom and 147 volumes by 2.2% on average."}, "notes": ["A learned potential took the relaxation's first steps, and DFT finished it. No distortion of lower symmetry was looked for, except any that an order of spins or orbitals brings, so the crystal may be unstable against one.", "The values with spin–orbit coupling rest on a further run, with no atom moved and the spins started along c. All the others leave it out. With Pa to Cm we haven't tested the coupling's effect on the formation energy against measurement, and it can differ much between functionals and between programs.", "The hull is built from a list of measured and predicted phases of these elements, in the same method. Most of those were relaxed by a learned potential and then loosely by DFT, which in a few left the potential's cell as it was.", "A label such as S1 counts that element's sites, in the structure's order.", "The formation energy is relative to bcc Rb, hcp Tb (taken without spin, though weak 5d moments would lower that metal by about 20 meV per atom in r²SCAN with 4f frozen), α-Np and orthorhombic S₈.", "Our list of phases has no other structure of this formula, so none was compared.", "Tb is calculated as trivalent, with its 4f electrons held in the core, so their moment and levels are left out. Its PAW file is pslibrary's, regenerated with an added f projector that was set by agreement with VASP.", "Holding 4f in the core leaves false steps in formation energy from one lanthanide to the next. The energy above the hull mostly cancels these steps. A frozen 4f shell overstates the lanthanides' contraction. In our r²SCAN tests against measured cells, insulators' volumes were typically 2% too large with Pr or Nd and 1 to 2% too small with Dy to Tm, against 0.5% too large with Y, La or Lu.", "A partly filled 5f shell has several states in r²SCAN, and a calculation can end in one that is up to 0.1 eV per atom above the lowest, with another gap and another ranking of the magnetic orders.", "The moments on neptunium are the spins alone, without the orbital moment, which opposes the spin and is usually as large or larger. The real moments on neptunium, and their order, may be quite different, or they may vanish.", "Neptunium has no stable isotope, so this crystal is radioactive.", "In our tests on compounds of Th, Pa and U, spin–orbit coupling's change in the formation energy was up to 0.08 eV per atom more positive in VASP than in our DFT code.", "Its values with spin–orbit coupling are our DFT code's without it, plus the changes that VASP finds in r²SCAN, since our DFT code can't add it with our PAW files that hold 4f electrons in the core.", "r²SCAN+rVV10 can choose the wrong magnetic order, or give one to a crystal that really has none."], "structure": {"cell": {"a": 8.039, "c": 23.197}, "sites": [["Rb", "9d", 0.5, 0, 0.5], ["Tb", "9e", 0.5, 0, 0], ["Np", "3a", 0, 0, 0], ["S", "6c", 0, 0, 0.2692], ["S", "18h", 0.1638, 0.8362, 0.0635]], "relaxed_in": "r²SCAN+rVV10", "before_relaxation": {"source": "a calculated one from the Alexandria database", "space_group": "R-3m", "cell": {"a": 8.125, "c": 23.442}, "sites": [["Rb", "9d", 0.5, 0, 0.5], ["Tb", "9e", 0.5, 0, 0], ["Np", "3a", 0, 0, 0], ["S", "6c", 0, 0, 0.2697], ["S", "18h", 0.1632, 0.8368, 0.062]]}}, "values": {"formation_energy_eV_per_atom": -2.096, "energy_above_hull_meV_per_atom": 20, "band_gap_eV": 1.1, "gap_is_direct": true, "least_direct_gap_eV": 1.1, "density_g_per_cm3": 4.71, "volume_Å3_per_atom": 28.85, "magnetic_order_without_4f_moments": "antiferromagnetic", "kind_of_order_is_decided_in_this_method": true, "net_moment_without_4f_moments_μB_per_formula_unit": 0.0, "formation_energy_with_spin_orbit_eV_per_atom": -2.095, "band_gap_with_spin_orbit_eV": 1.28, "dimensions_of_bonding": 3, "is_polar": false, "nearest_neighbours_Å": {"Np–S": 2.71, "Tb–S": 2.76, "Rb–S": 3.32}, "neighbours": {"Rb": "6 S at 3.32 Å", "Tb": "6 S (2 at 2.76 and 4 at 2.77 Å) [TbS₆ octahedron, angles 85 to 95°]", "Np": "6 S at 2.71 Å [NpS₆ octahedron, angles 87 to 93°]", "S1": "3 Tb at 2.76 Å and 3 Rb at 3.32 Å", "S2": "1 Np at 2.71 Å, 2 Tb at 2.77 Å and 2 Rb at 3.32 Å"}, "lowest_mixture_of_other_formulas": [{"formula": "RbTbS2", "space_group": "R-3m", "share_of_atoms": 0.759, "formation_energy_eV_per_atom": -2.179, "structure_is_from": "the Materials Project"}, {"formula": "Np3S5", "space_group": "Pnma", "share_of_atoms": 0.123, "formation_energy_eV_per_atom": -2.07, "structure_is_from": "the Materials Project"}, {"formula": "RbNp2S6", "space_group": "Immm", "share_of_atoms": 0.092, "formation_energy_eV_per_atom": -1.56, "structure_is_from": "OQMD"}, {"formula": "Tb2S3", "space_group": "Pnma", "share_of_atoms": 0.026, "formation_energy_eV_per_atom": -2.447, "structure_is_from": "the Materials Project"}], "energy_above_that_mixture_meV_per_atom": 20}, "notes_on_the_results": {"notes": ["Through its 6 S, Tb shares edges with 4 Tb and 2 Np. Through its 6 S, Np shares edges with 6 Tb. That count leaves out Rb.", "The relaxed crystal is itself among the listed phases, one from Alexandria.", "The spins lie 8.0 Å or more apart and hardly couple, so they would be paramagnetic at all but the lowest temperatures.", "Its gap is called direct or indirect in the zone of the magnetic cell, which is twice as large as the crystal's primitive cell and folds its bands. r²SCAN puts the filled 5f levels of neptunium too high and the empty ones too low, so the real gap may be much wider than r²SCAN's.", "In VASP's r²SCAN, the gap with spin–orbit coupling is 1.31 eV, against 1.13 eV without it. Its band edges weren't searched for again with spin–orbit coupling, so its gap with that may be too wide."]}, "run_times": {"relaxation_and_ground_state": ["The learned potential PET-OMat, first guess at the structure, which DFT may not use (15 atoms): 8 s on 4 vCPUs (AMD EPYC).", "Our DFT code, r²SCAN+rVV10 single point, 4 runs (15 atoms): from 10 s (16 k-points, light settings) to 44 s (25 k-points, spin-polarised) on 4 vCPUs (AMD EPYC), summing to 93 s.", "Our DFT code, r²SCAN+rVV10 single point, 5 runs (spin-polarised): from 14 s (30 atoms, 16 k-points, light settings) to 2.0 min (30 atoms, 54 k-points) on 16 vCPUs, summing to 4.2 min.", "Our DFT code, r²SCAN+rVV10 relaxation (15 atoms, 25 k-points, spin-polarised, 6 steps): 61 s on 16 vCPUs (AMD EPYC).", "Our DFT code, r²SCAN+rVV10 single point with band energies, 2 runs (30 atoms, 54 k-points, spin-polarised): 2.5 min (bands at 43 k-points) and 9.3 min (bands at 50 k-points) on 16 vCPUs (Intel Xeon)."]}}